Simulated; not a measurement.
{"formula": "C14H12O10Pb2S2", "space_group": "P2_1/c", "property": "band gap", "method": {"name": "HSE06, without phonons or spin–orbit coupling, but for the values that name the coupling", "program": "dft", "known_error": "In our tests on 150 semiconductors to which it gave 1 to 4 eV, HSE06 missed the measured gap by 0.3 eV on average, and was up to about 1 eV too narrow in ionic ones."}, "notes": ["HSE06's band edges were sought on its k-mesh, at points where the ground state's bands lie at or near their edges, and where its own levels pointed to a narrower gap. So a place that symmetry doesn't fix is usually taken from those bands, and is only rough.", "The change that spin–orbit coupling makes to the gap is from HSE06 made self-consistent with it.", "Coordinates of k are in the reciprocal axes of the conventional cell."], "structure": {"cell": {"a": 10.34, "b": 12.597, "c": 6.642, "beta": 95.81}, "sites": [["Pb", "4e", 0.0323, 0.1386, 0.3489], ["H", "4e", 0.2468, 0.6436, 0.5803], ["H", "4e", 0.3234, 0.7298, 0.7665], ["H", "4e", 0.2964, 0.1926, 0.2122], ["H", "4e", 0.3436, 0.5884, 0.7889], ["H", "4e", 0.3355, 0.5393, 0.1499], ["H", "4e", 0.502, 0.6659, 0.0597], ["C", "4e", 0.1576, 0.6464, 0.8516], ["C", "4e", 0.2768, 0.6527, 0.7419], ["C", "4e", 0.3463, 0.0784, 0.9964], ["C", "4e", 0.3682, 0.1359, 0.1724], ["C", "4e", 0.4232, 0.5514, 0.251], ["C", "4e", 0.4411, 0.0066, 0.9345], ["C", "4e", 0.484, 0.1216, 0.2997], ["O", "4e", 0.0982, 0.7311, 0.8904], ["O", "4e", 0.1187, 0.5576, 0.9107], ["O", "4e", 0.1164, 0.1639, 0.966], ["O", "4e", 0.1374, 0.5191, 0.356], ["O", "4e", 0.2125, 0.1279, 0.6548], ["S", "4e", 0.1912, 0.0882, 0.8561]], "relaxed_in": "r²SCAN+rVV10", "starting_structure": "a measured one from the Crystallography Open Database"}, "values": {"band_gap_eV": 3.84, "gap_type": "indirect", "valence_top_at": "zone-boundary point k = (0, 0.5, 0)", "conduction_bottom_at": "near k = (0.25, 0, −0.42)", "least_direct_gap_eV": 3.92, "least_direct_gap_at": "Γ", "band_gap_with_spin_orbit_eV": 3.83, "least_direct_gap_with_spin_orbit_eV": 3.9}, "ground_state": {"method": "r²SCAN+rVV10", "program": "dft", "energy_above_hull_meV_per_atom": 176, "band_gap_eV": 3.13, "band_gap_with_spin_orbit_eV": 3.12, "magnetic_order": "none"}, "run_times": {"this_property": ["HSE06 single point with band energies, 2 runs (80 atoms): 27 s (6 k-points, bands at 2 k-points) and 50 s (8 k-points, bands at 6 k-points) on 32 vCPUs (AMD EPYC).", "HSE06+SOC single point with band energies (80 atoms, 6 k-points, bands at 2 k-points): 2.5 min on 32 vCPUs (AMD EPYC).", "Together these used 2.0 vCPU-hours."]}}